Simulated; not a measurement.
{"material": "amorphous SiO₂/largely crystalline HfO₂ with an oxide layer of 75% Tc and 25% Be", "family": "dipole layers between amorphous silica and largely crystalline hafnia", "design": {"dopant": "Be", "codopant": "Tc", "share": 75}, "added_cations_1e14_per_cm2": {"Be": 1.81, "Tc": 5.44}, "method": "Learned potentials made this structure. NEP89 quenched the two films, and PET-MAD relaxed them, and then, with every mass set to 25 u, melted the middle of the stack at 5000 K, held it at 3200 K for 4.5 ps, cooled it to 1400 K in 9 ps and then to 100 K, and relaxed it. r²SCAN at 500 eV (PAW, Γ point, dipole correction) then relaxed it for up to 12 steps, towards 0.12 eV/Å. Atoms tagged 0 stayed where the potentials put them, and those tagged 2 moved as one body. The undoped stacks' and crystalline oxides' values were calculated beforehand in the DFT code, with the same PAW files. A threshold shift is the vacuum step of a blank, which is the same stack with a layer of HfO₂, less this stack's. In trials with Tc alone, no chain of bonds joined the silica to the hafnia in 8 of 11 cells. The shift of such a cell is that of two separate faces with the oxide between them, and not of a bonded gate stack.", "check_against_measurements": "This method missed its check: for six elements, differences between mean shifts were 0.32 V off, where 0.25 was allowed and predicting no change gives 0.44. That supports a large change's direction, and not its size. The other quantities are unchecked. No measured shift was compared for Be. No measured shift was compared for Tc.", "limits": "There is no silicon channel, gate metal or fixed charge, and the layer was put at the interface by hand. The potentials have no explicit long-range electrostatics. PET-MAD's energies favour large dipoles more than r²SCAN's do, so it probably exaggerates differences between layers. The slab's free faces can set its gap. The melt's height is fixed by an assumed volume for each oxide, which the added thickness mostly repeats.", "note": "This is one small glass. Its step scatters from glass to glass by 0.6 to 1.2 V, depending on the layer, so only the mean of many is a prediction. A state's shares are as the DFT code divides it among the atoms, and another division would give other shares.", "zero_of_the_shifts": "The blank only adds HfO₂ to HfO₂, which should shift nothing, yet its vacuum step lies 0.26 ± 0.05 V from that of the stack with no layer, for an unknown cause. So the zero of these shifts is unsure by about that much, and those from the blank were mostly more negative than the measured ones.", "left_out_of_the_mean_because": "the gap was under 0.2 eV", "r2SCAN": {"vacuum_step_hafnia_less_silica_eV": -1.479, "slab_gap_eV": 0.041, "highest_filled_state_shares": {"O": 0.44, "Si": 0.0, "Hf": 0.03, "Tc": 0.52, "Be": 0.0}, "lowest_empty_state_shares": {"O": 0.45, "Si": 0.01, "Hf": 0.01, "Tc": 0.52, "Be": 0.01}, "threshold_shift_V": 0.091, "largest_force_left_eV_per_angstrom": 0.139, "dopants": {"Be": {"effective_coordination_number": 2.92, "oxygen_bond_angstrom": 1.551, "share_of_its_oxygens_on_Si": 0.17, "share_of_its_oxygens_on_Hf": 0.33}, "Tc": {"effective_coordination_number": 3.8, "oxygen_bond_angstrom": 1.721, "share_of_its_oxygens_on_Si": 0.04, "share_of_its_oxygens_on_Hf": 0.42}}, "Si_O_Si_bridges": 46, "oxygens_on_one_Si": 4, "O_O_bonds": 1}, "structure_from_the_learned_potentials": {"cell_angstrom": [10.5, 10.5, 31.0], "elements": "O O O Si O O Si Si O O O O O O Si O O Si Si O O O Si O O Si Si Si Si O O O Si Si O O O O O O O O O Si O Si O O O O O O Si Si Si O Si O Si O Si O O Si O Si Si O O O O O O O Hf O O O Hf O O O Hf O O O O Hf Hf Hf O Hf Hf Hf O Hf Hf O Hf O Hf Hf O O O Hf Hf O O O O O Hf O O O Hf O O O Hf Hf O Hf O Hf Hf O O O O O O O O O Hf O O O O O O O O Tc O O O O O O O O O O O Tc Tc O Tc O O O O O O O Be O Tc O Tc O Be", "tags": "0010101110110011100001100000111101010111100011001100110001111111000011002121222112111212221121211121112122122111121222122221211111122211222212121111111111111111111111111111111", "positions_angstrom": [[1.993, 1.491, 8.751], [4.124, 2.274, 7.354], [2.581, 8.474, 12.042], [9.264, 4.665, 5.83], [8.782, 9.176, 10.181], [5.684, 2.677, 5.323], [4.957, 8.835, 8.846], [3.792, 3.907, 11.111], [7.83, 1.01, 9.99], [8.797, 4.752, 7.385], [7.945, 7.989, 12.476], [0.891, 5.713, 9.528], [2.145, 7.383, 7.815], [10.11, 0.345, 8.507], [6.529, 5.258, 10.6], [10.413, 9.059, 12.247], [3.589, 3.422, 9.604], [0.971, 0.713, 7.744], [4.201, 2.12, 5.749], [4.209, 0.537, 5.386], [8.827, 8.846, 5.84], [3.683, 2.693, 12.176], [8.652, 10.402, 9.105], [0.707, 1.694, 6.461], [6.186, 9.282, 5.819], [2.077, 8.446, 6.582], [9.853, 7.606, 6.15], [4.667, 9.713, 6.207], [4.648, 1.497, 12.646], [5.26, 8.512, 12.623], [8.916, 3.38, 9.529], [6.699, 4.73, 9.071], [0.854, 7.152, 8.779], [9.026, 3.785, 11.089], [7.365, 2.613, 7.454], [5.297, 4.447, 11.296], [4.688, 10.034, 7.796], [4.395, 9.294, 10.263], [0.736, 6.62, 12.002], [0.96, 8.268, 9.959], [4.796, 1.706, 14.287], [10.065, 7.369, 7.776], [2.804, 2.816, 5.176], [7.881, 3.848, 8.371], [3.842, 0.151, 12.424], [7.654, 1.274, 11.583], [1.689, 9.894, 7.186], [1.978, 3.761, 7.453], [7.954, 4.973, 11.349], [4.821, 7.28, 8.372], [3.549, 8.567, 5.906], [7.71, 10.076, 7.843], [4.02, 9.166, 11.836], [1.079, 5.328, 11.105], [2.926, 2.761, 8.321], [8.186, 3.61, 5.157], [1.425, 3.113, 6.067], [6.282, 7.935, 8.557], [8.845, 9.149, 11.822], [8.221, 0.023, 12.407], [6.433, 7.391, 12.458], [8.539, 2.552, 12.009], [6.091, 1.522, 11.949], [1.069, 8.146, 11.58], [9.304, 6.249, 5.413], [7.235, 2.443, 5.831], [7.643, 9.903, 6.232], [7.726, 0.898, 5.541], [0.049, 4.141, 11.467], [2.61, 4.939, 11.453], [0.268, 4.088, 5.497], [0.856, 7.983, 5.598], [8.279, 4.802, 25.79], [6.826, 3.796, 14.387], [1.735, 3.049, 25.414], [5.896, 6.722, 20.828], [8.277, 1.302, 25.786], [0.263, 10.05, 24.029], [9.65, 8.299, 24.316], [4.038, 1.19, 22.197], [8.982, 8.972, 15.671], [0.261, 3.051, 24.027], [5.47, 10.233, 21.222], [10.428, 5.001, 18.372], [0.838, 7.002, 19.932], [2.986, 10.057, 23.831], [3.689, 5.951, 19.689], [1.735, 10.05, 25.417], [1.736, 6.548, 25.41], [6.986, 6.55, 25.418], [6.898, 1.159, 21.677], [8.029, 2.756, 21.701], [4.402, 8.302, 24.313], [6.593, 7.279, 18.862], [3.03, 8.302, 25.783], [8.911, 9.987, 21.602], [3.884, 7.776, 20.602], [4.704, 8.581, 22.238], [6.982, 3.049, 25.415], [6.421, 5.191, 18.725], [1.714, 5.287, 19.057], [5.306, 4.741, 20.412], [0.587, 1.301, 25.843], [7.662, 1.229, 17.119], [3.03, 4.799, 25.781], [9.649, 1.3, 24.315], [8.516, 4.75, 18.649], [5.838, 8.304, 25.843], [5.511, 3.049, 24.025], [4.239, 4.649, 22.205], [9.526, 1.361, 22.211], [1.669, 4.716, 21.102], [3.096, 3.059, 21.687], [2.988, 6.552, 23.827], [2.098, 8.06, 21.882], [5.514, 6.552, 24.028], [4.397, 1.299, 24.315], [0.588, 4.803, 25.84], [0.341, 9.673, 20.679], [8.237, 10.05, 23.832], [6.985, 10.05, 25.415], [9.647, 4.8, 24.316], [8.28, 8.3, 25.788], [0.771, 6.408, 21.868], [0.589, 8.297, 25.841], [2.085, 10.083, 21.811], [7.801, 6.566, 21.762], [10.193, 8.693, 18.222], [9.072, 2.089, 14.798], [1.729, 1.582, 20.762], [2.104, 3.313, 18.541], [8.236, 6.55, 23.832], [0.264, 6.549, 24.021], [5.837, 4.8, 25.84], [7.239, 8.972, 21.281], [7.001, 4.583, 21.656], [4.4, 4.8, 24.311], [5.836, 1.299, 25.841], [2.983, 3.046, 23.828], [3.028, 1.302, 25.791], [3.401, 9.86, 20.464], [8.233, 3.054, 23.831], [9.546, 8.015, 22.196], [5.516, 10.051, 24.022], [3.106, 8.027, 15.569], [7.398, 0.259, 18.448], [0.08, 1.453, 18.327], [5.285, 8.696, 19.511], [9.495, 4.757, 14.406], [2.818, 8.227, 18.332], [2.639, 0.62, 18.1], [9.579, 5.244, 22.143], [0.244, 7.005, 16.092], [4.416, 4.591, 14.616], [6.268, 6.33, 13.621], [4.656, 2.904, 16.853], [5.183, 7.165, 17.22], [8.461, 3.618, 15.067], [3.446, 7.295, 17.03], [7.382, 9.066, 17.95], [4.033, 3.015, 15.307], [5.914, 0.679, 19.24], [2.623, 5.737, 17.145], [2.374, 2.831, 15.378], [8.355, 6.575, 19.839], [6.202, 6.789, 10.954], [8.471, 3.203, 19.833], [8.322, 3.884, 16.804], [5.881, 5.023, 14.112], [8.204, 6.709, 17.261], [9.498, 7.861, 16.809], [8.648, 0.333, 19.664], [1.626, 1.671, 18.918], [4.291, 3.063, 20.158], [0.352, 8.479, 19.638]]}, "structure_after_r2SCAN": {"cell_angstrom": [10.5, 10.5, 31.0], "elements": "O O O Si O O Si Si O O O O O O Si O O Si Si O O O Si O O Si Si Si Si O O O Si Si O O O O O O O O O Si O Si O O O O O O Si Si Si O Si O Si O Si O O Si O Si Si O O O O O O O Hf O O O Hf O O O Hf O O O O Hf Hf Hf O Hf Hf Hf O Hf Hf O Hf O Hf Hf O O O Hf Hf O O O O O Hf O O O Hf O O O Hf Hf O Hf O Hf Hf O O O O O O O O O Hf O O O O O O O O Tc O O O O O O O O O O O Tc Tc O Tc O O O O O O O Be O Tc O Tc O Be", "tags": "0010101110110011100001100000111101010111100011001100110001111111000011002121222112111212221121211121112122122111121222122221211111122211222212121111111111111111111111111111111", "positions_angstrom": [[1.993, 1.491, 8.751], [4.124, 2.274, 7.354], [2.648, 8.544, 11.988], [9.264, 4.665, 5.83], [8.813, 9.175, 10.168], [5.684, 2.677, 5.323], [4.981, 8.899, 8.904], [3.809, 3.866, 11.126], [7.828, 0.996, 9.997], [8.797, 4.752, 7.385], [8.009, 7.971, 12.432], [0.898, 5.721, 9.534], [2.145, 7.383, 7.815], [10.11, 0.345, 8.507], [6.54, 5.234, 10.609], [10.467, 9.08, 12.222], [3.586, 3.391, 9.616], [0.971, 0.713, 7.744], [4.201, 2.12, 5.749], [4.209, 0.537, 5.386], [8.827, 8.846, 5.84], [3.723, 2.663, 12.197], [8.656, 10.402, 9.106], [0.707, 1.694, 6.461], [6.186, 9.282, 5.819], [2.077, 8.446, 6.582], [9.853, 7.606, 6.15], [4.667, 9.713, 6.207], [4.73, 1.54, 12.757], [5.316, 8.455, 12.653], [8.931, 3.371, 9.512], [6.709, 4.729, 9.07], [0.854, 7.152, 8.779], [9.053, 3.772, 11.073], [7.365, 2.613, 7.454], [5.309, 4.418, 11.274], [4.688, 10.034, 7.796], [4.534, 9.432, 10.336], [0.824, 6.651, 11.999], [0.983, 8.277, 9.944], [4.97, 1.817, 14.358], [10.065, 7.369, 7.776], [2.804, 2.816, 5.176], [7.881, 3.848, 8.371], [3.975, 0.145, 12.608], [7.686, 1.266, 11.595], [1.689, 9.894, 7.186], [1.978, 3.761, 7.453], [7.964, 4.933, 11.349], [4.785, 7.327, 8.513], [3.549, 8.567, 5.906], [7.71, 10.076, 7.843], [4.116, 9.21, 11.902], [1.113, 5.339, 11.111], [2.926, 2.761, 8.321], [8.186, 3.61, 5.157], [1.425, 3.113, 6.067], [6.265, 7.951, 8.591], [8.896, 9.149, 11.808], [8.255, 0.007, 12.404], [6.506, 7.355, 12.471], [8.614, 2.524, 11.989], [6.144, 1.552, 11.982], [1.135, 8.178, 11.563], [9.304, 6.249, 5.413], [7.235, 2.443, 5.831], [7.643, 9.903, 6.232], [7.726, 0.898, 5.541], [0.06, 4.172, 11.464], [2.63, 4.909, 11.45], [0.268, 4.088, 5.497], [0.856, 7.983, 5.598], [8.97, 4.647, 25.906], [7.252, 3.888, 14.595], [2.425, 2.894, 25.53], [6.652, 6.585, 20.966], [8.967, 1.148, 25.902], [0.954, 9.895, 24.145], [10.34, 8.144, 24.432], [4.715, 0.998, 22.329], [9.759, 8.774, 15.781], [0.952, 2.896, 24.143], [6.201, 10.067, 21.283], [11.153, 4.78, 18.532], [1.574, 6.813, 20.067], [3.677, 9.902, 23.947], [4.414, 5.765, 19.858], [2.426, 9.895, 25.532], [2.426, 6.394, 25.526], [7.677, 6.394, 25.534], [7.527, 1.044, 21.801], [8.696, 2.581, 21.826], [5.092, 8.147, 24.429], [7.339, 7.142, 18.996], [3.72, 8.147, 25.898], [9.682, 9.816, 21.672], [4.593, 7.613, 20.717], [5.423, 8.444, 22.349], [7.673, 2.894, 25.531], [7.16, 5.062, 18.858], [2.449, 5.02, 19.228], [6.054, 4.596, 20.562], [1.277, 1.146, 25.958], [8.465, 1.007, 17.156], [3.72, 4.644, 25.897], [10.34, 1.145, 24.431], [9.231, 4.568, 18.762], [6.529, 8.149, 25.959], [6.202, 2.894, 24.141], [4.95, 4.501, 22.334], [10.19, 1.195, 22.328], [2.403, 4.585, 21.326], [3.828, 2.871, 21.743], [3.679, 6.396, 23.943], [2.84, 7.925, 21.982], [6.205, 6.397, 24.144], [5.087, 1.144, 24.431], [1.279, 4.648, 25.956], [1.09, 9.509, 20.744], [8.928, 9.895, 23.948], [7.675, 9.895, 25.531], [10.338, 4.645, 24.431], [8.97, 8.145, 25.904], [1.538, 6.27, 22.003], [1.279, 8.142, 25.957], [2.875, 10.001, 21.909], [8.554, 6.37, 21.872], [10.958, 8.472, 18.323], [9.45, 2.102, 14.68], [2.383, 1.407, 21.064], [2.888, 3.069, 19.07], [8.927, 6.395, 23.948], [0.954, 6.394, 24.137], [6.528, 4.645, 25.956], [7.986, 8.865, 21.327], [7.726, 4.443, 21.844], [5.091, 4.645, 24.427], [6.526, 1.144, 25.957], [3.673, 2.891, 23.944], [3.719, 1.147, 25.907], [4.158, 9.721, 20.546], [8.924, 2.899, 23.947], [10.269, 7.869, 22.321], [6.206, 9.896, 24.138], [3.802, 7.784, 15.715], [8.164, 0.101, 18.524], [0.536, 1.746, 18.522], [6.016, 8.528, 19.628], [9.916, 4.775, 14.464], [3.584, 8.04, 18.512], [2.967, 0.358, 18.236], [10.304, 5.092, 22.276], [0.995, 6.775, 16.183], [4.796, 4.611, 14.92], [6.429, 6.286, 13.628], [5.313, 2.782, 17.038], [5.916, 6.987, 17.369], [8.915, 3.614, 15.13], [4.169, 7.1, 17.192], [8.143, 8.889, 18.062], [4.413, 3.024, 15.647], [6.681, 0.508, 19.319], [3.319, 5.551, 17.359], [2.765, 2.895, 15.9], [9.108, 6.386, 19.951], [6.234, 6.763, 10.971], [9.056, 3.05, 19.956], [8.956, 3.736, 16.878], [6.185, 5.03, 14.318], [8.966, 6.534, 17.36], [10.275, 7.653, 16.908], [9.403, 0.181, 19.761], [2.062, 1.449, 19.13], [5.192, 2.849, 20.372], [1.142, 8.282, 19.747]]}, "run_times": ["melt and quench of 2 cells with the learned potential PET-MAD, 64 runs (175 atoms): 2,237 to 7,540 s each on 4 vCPUs (AMD EPYC, Intel Xeon).", "r²SCAN relaxation, 126 runs (175 atoms): 213 to 1,659 s each on 16 vCPUs (AMD EPYC, Intel Xeon).", "HSE06 single point, 3 runs (175 atoms): 982 to 1,616 s each on 16 vCPUs (AMD EPYC, Intel Xeon)."]}